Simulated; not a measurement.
{"property": "how strain changes a hop's barrier", "host": "orthorhombic Si2N2O", "formula": "Si2N2O", "defect": "an interstitial Ca", "symbol": "Ca_i", "method": "Plane-wave PAW DFT, in a supercell of 160 sites with one k-point away from Γ, Gaussian smearing of 0.01 eV and no symmetry, at 0 K and without vibrations, dispersion or spin–orbit coupling. The starts are the lowest form and the highest saddle of the lowest path for long-range travel that a search with elastic bands had found in r²SCAN, without strain and with an older build. r²SCAN relaxed the atoms to 0.005 eV/Å without strain, and to 0.01 at each strain of the series. The saddle, to twice those forces, came from a minimum-mode search that tested its curvature and order once but not its ends, and was mostly followed by relaxations across that mode and our own Newton steps along it. HSE06 and PBEsol each moved the atoms again, without strain. Each method has its own lattice and elastic constants, and its cutoff's middle is 570 eV in r²SCAN, 510 eV in HSE06 and 510 eV in PBEsol. Each relaxed cell was searched for lower electronic states. A strained one starts from the unstrained structure and magnetic order, so another form may come lower under strain. Dipoles come from the stress less the perfect supercell's, averaged over the defect's own symmetry. Charged formation energies have Kumagai and Oba's correction, with r²SCAN's static permittivity and its slope in the strain. Their dipoles take the band edge's own slope, in place of the program's estimated offset. A barrier is a plain difference of energies.", "known_error": "This kind missed its check against measurements. The main methods missed five measured migration volumes, all small, by 93% of their mean size on average. Only one was in a host with a gap, germanium, where r²SCAN has the right sign but over twice the size. No saddle's anisotropy was checked. A migration volume can depend on the supercell's size, mostly in oxides and Ge. In r²SCAN a larger supercell changed 13 of 77 migration volumes by over 10% and 0.5 Å³, with a median of 19% among those. Ten of them were among the 32 in oxides, and two among the five in Ge.", "definitions": "Strain and stress are positive in tension. The conventional cell's a lies along x and its b in the plane of x and y, and tensors are listed as xx, yy, zz, yz, xz and xy. The elastic dipole is minus the formation energy's slope in the strain, with the atoms' chemical potentials fixed. The relaxation volume is that energy's slope in the pressure, where 1 Å³ is 6.24 meV/GPa. It's the crystal's change of volume at a fixed number of sites. An atom's listed neighbours are only its nearest, and may leave out bonds that are over about a tenth longer. A charged defect's values depend on where its electrons go, and have the Fermi level tied to the valence band's top unless they name the conduction band. Where a strain splits either edge, dipoles and slopes take its mean. The barrier is the saddle's energy over the lowest form's, which needn't lie beside it, and leaves out the defect's formation. The migration dipole is the saddle's less the mean over the lowest form's orientations, and a positive migration volume means that pressure raises the barrier. Under biaxial strain the crystal is a film on the named plane with a free face, and under uniaxial stress a bar along the named direction with free sides, both by linear elasticity.", "notes": ["This charge needn't be the stable one at a given Fermi level.", "Without strain, one such path runs only along one line, or any equivalent one, and the search found none as low that spreads further."], "host_crystal": {"space_group": "Cmc2_1", "a_b_c_Å": {"r²SCAN": [8.885, 5.501, 4.856], "HSE06": [8.887, 5.506, 4.857], "PBEsol": [8.92, 5.517, 4.864]}, "volume_per_atom_Å3": {"r²SCAN": 11.87, "HSE06": 11.88, "PBEsol": 11.97}, "bulk_modulus_GPa": {"r²SCAN": 134, "HSE06": 143, "PBEsol": 123}, "elastic_constants_in_r²SCAN_GPa": {"C11": 322, "C12": 78, "C13": 51, "C22": 245, "C23": 31, "C33": 338, "C44": 144, "C55": 64, "C66": 79}, "band_gap_eV": {"r²SCAN": 5.63, "HSE06": 6.59, "PBEsol": 4.95}, "gap_under_pressure_meV_per_GPa": {"r²SCAN": 66.4, "HSE06": 57.8, "PBEsol": 64.8}}, "lowest_form": {"charge": 2, "net_spin_μB": 0, "structure_in_r²SCAN": {"point_group_within_0.1_Å": "m", "in_words": "One Ca lies between the sites, with 3 O at 2.27 to 2.48 Å, 2 N at 2.48 Å and 6 Si at 2.96 to 3.10 Å.", "nearest_atoms_Å": ["Ca 0.00 0.00 0.00", "O 0.00 2.27 -0.07", "O 0.00 -0.95 2.20", "N -1.96 -1.40 -0.60", "N 1.95 -1.40 -0.60", "O 0.00 -0.88 -2.33", "Si -2.95 -0.17 0.14", "Si 2.95 -0.18 0.14", "Si -1.61 2.65 0.14", "Si 1.61 2.65 0.14", "Si 1.61 -1.29 -2.31", "Si -1.61 -1.29 -2.31"]}, "Bader_charges_and_volumes_in_r²SCAN": "Ca +1.57 e and 11.8 Å³; the perfect host's N -2.41 e and 17.5 Å³; the perfect host's O -1.70 e and 17.9 Å³; the perfect host's Si +3.26 e and 3.0 Å³", "elastic_dipole_eV": {"r²SCAN": [-3.3, 4.6, -1.7, 0.2, 0.0, 0.0], "HSE06": [-3.2, 4.9, -1.7, 0.3, 0.0, 0.0], "PBEsol": [-4.5, 3.2, -2.4, 0.3, 0.0, 0.0]}, "relaxation_volume_Å3": {"r²SCAN": 0.6, "HSE06": 0.7, "PBEsol": -0.8}, "relaxation_volume_with_the_Fermi_level_at_the_conduction_band_Å3": {"r²SCAN": 21.9, "HSE06": 19.3, "PBEsol": 20.0}}, "saddle": {"charge": 2, "net_spin_μB": 0, "structure_in_r²SCAN": {"point_group_within_0.1_Å": "m", "in_words": "One Ca lies between the sites, with 2 O at 2.17 to 2.23 Å, 2 N at 2.52 Å and 4 Si at 2.82 to 2.99 Å.", "nearest_atoms_Å": ["Ca 0.00 0.00 0.00", "O 0.00 -1.77 1.25", "O -0.01 1.75 -1.37", "N -2.35 -0.67 0.61", "N 2.35 -0.68 0.62", "Si 1.62 2.03 -1.10", "Si -1.64 2.03 -1.10", "Si -1.63 -2.03 1.44", "Si 1.63 -2.04 1.45"]}, "Bader_charges_and_volumes_in_r²SCAN": "Ca +1.57 e and 12.5 Å³", "elastic_dipole_eV": {"r²SCAN": [-4.1, 9.2, 0.2, -6.6, 0.0, 0.0], "HSE06": [-3.9, 9.8, 0.5, -6.4, 0.0, 0.0], "PBEsol": [-5.3, 7.6, -0.4, -6.0, 0.0, 0.0]}, "relaxation_volume_Å3": {"r²SCAN": 3.4, "HSE06": 3.6, "PBEsol": 2.1}, "relaxation_volume_with_the_Fermi_level_at_the_conduction_band_Å3": {"r²SCAN": 24.7, "HSE06": 22.1, "PBEsol": 22.8}}, "hop": {"largest_moves_between_its_ends": "Ca by (0.0, -1.3, -2.4) Å", "barrier_eV": {"r²SCAN": 1.02, "HSE06": 1.01, "PBEsol": 0.97}, "migration_dipole_eV": {"r²SCAN": [-0.9, 4.6, 2.0, -6.6, 0.0, 0.0], "HSE06": [-0.7, 4.9, 2.2, -6.4, 0.0, 0.0], "PBEsol": [-0.8, 4.3, 1.9, -6.0, 0.0, 0.0]}, "migration_volume_Å3": {"r²SCAN": 2.8, "HSE06": 2.9, "PBEsol": 2.8}, "slopes_of_the_barrier": {"meV_per_%_of_biaxial_strain": {"(0 0 1)": {"r²SCAN": -32, "HSE06": -36, "PBEsol": -30}}, "meV_per_%_of_strain_under_uniaxial_stress": {"[1 0 0]": {"r²SCAN": 25, "HSE06": 26, "PBEsol": 23}}}, "classical_rates_with_an_assumed_prefactor_of_1e13_per_s": {"at_400_°C": {"log10_of_hops_per_s": {"r²SCAN": 5.3, "HSE06": 5.4, "PBEsol": 5.7}, "factor_at_1_GPa_of_pressure": {"r²SCAN": 0.74, "HSE06": 0.73, "PBEsol": 0.74}, "range_of_the_methods_in_decades": 0.4}}}, "agreement_of_the_methods": "Each of the defect's volumes and slopes has 3 methods. Of the 7 that aren't close to zero, they differ on the sign of 1 (the volume of the lowest form), and their range is a median 12% of the largest size.", "series_in_r²SCAN": {"hydrostatic_pressure": {"volume_change_%": [-1.5, 0.0, 1.5], "pressure_GPa": [1.95, 0.0, -2.08], "lowest_form": {"mean_distance_from_Ca_to_its_3_nearest_O_Å": [2.365, 2.384, 2.405]}, "saddle": {"mean_distance_from_Ca_to_its_2_nearest_O_Å": [2.184, 2.196, 2.207]}, "barrier_eV": [1.054, 1.022, 0.985]}, "biaxial_strain_on_(0 0 1)": {"strain_%": [-2.0, -1.0, 0.0, 1.0, 2.0], "stress_GPa": [-6.44, -3.37, 0.0, 3.68, 7.53], "volume_change_per_unit_strain": 1.76, "lowest_form": {"mean_distance_from_Ca_to_its_3_nearest_O_Å": [2.342, 2.362, 2.384, 2.405, 2.426]}, "saddle": {"mean_distance_from_Ca_to_its_2_nearest_O_Å": [2.164, 2.181, 2.196, 2.209, 2.221]}, "barrier_eV": [1.076, 1.051, 1.022, 0.987, 0.949]}, "uniaxial_stress_along_[1 0 0]": {"strain_%": [-1.0, 0.0, 1.0], "stress_GPa": [-2.91, 0.0, 2.94], "volume_change_per_unit_strain": 0.57, "lowest_form": {"mean_distance_from_Ca_to_its_3_nearest_O_Å": [2.382, 2.384, 2.386]}, "saddle": {"mean_distance_from_Ca_to_its_2_nearest_O_Å": [2.196, 2.196, 2.195]}, "barrier_eV": [0.998, 1.022, 1.048]}}, "run_times": ["r²SCAN relaxation and search for lower states of the perfect supercell, in the DFT code (160 atoms): 101 s on 8 vCPUs (AMD EPYC).", "r²SCAN relaxation and search for lower states, in the DFT code (161 atoms): 141 s on 8 vCPUs (AMD EPYC 9755).", "r²SCAN relaxations and searches for lower states under strain of the perfect supercell, in the DFT code, 3 runs (160 atoms): 156 to 574 s each on 8 vCPUs (AMD EPYC).", "r²SCAN relaxations and searches for lower states under strain, in the DFT code (161 atoms): 1,003 s on 8 vCPUs (AMD EPYC 9755).", "r²SCAN saddle search and search for lower states, in the DFT code (161 atoms): 616 s on 8 vCPUs (AMD EPYC 9755).", "r²SCAN saddle searches and searches for lower states under strain, in the DFT code (161 atoms): 1,369 s on 8 vCPUs (AMD EPYC 9755).", "HSE06 relaxation and search for lower states of the perfect supercell, in the DFT code (160 atoms): 24 s on one H200.", "HSE06 relaxation and search for lower states, in the DFT code (161 atoms): 24 s on one H100.", "HSE06 saddle search and search for lower states, in the DFT code (161 atoms): 25 s on one H100.", "PBEsol relaxation and search for lower states of the perfect supercell, in the DFT code (160 atoms): 53 s on 8 vCPUs (AMD EPYC).", "PBEsol relaxation and search for lower states, in the DFT code (161 atoms): 79 s on 8 vCPUs (AMD EPYC 9755).", "PBEsol saddle search and search for lower states, in the DFT code (161 atoms): 113 s on 8 vCPUs (AMD EPYC 9755)."]}